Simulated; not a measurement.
{"formula": "Ba2SrBN3", "space_group": "P4/mmm", "property": "refractive index and optical absorption", "method": {"name": "r²SCAN by independent particles, moved to HSE06's gap, without excitons, local fields, phonons or spin–orbit coupling", "program": "dft", "known_error": "In our tests on 54 crystals with direct gaps over 1.2 eV, it missed the refractive index measured below the gap by 3% on average, while Abbe numbers were about a quarter too high, and absorption near the edge was often only half the measured."}, "notes": ["Local fields, which are strong in a molecule or a molecular ion, would lower the index most along its bonds, and can halve the birefringence.", "The onsets share the error of HSE06's gap. In our tests on 150 semiconductors to which it gave 1 to 4 eV, HSE06 missed the measured gap by 0.3 eV on average, and was up to about 1 eV too narrow in ionic ones.", "The remaining notes are on the crystal's structure and ground state.", "The gap in r²SCAN is typically 20 to 30% too narrow, by our tests."], "caution": "Some of these results are doubtful; see the notes after them.", "values": {"refractive_index_at_long_wavelengths": 2.26, "electronic_permittivity": 5.12, "refractive_index_at_589_nm": 2.47, "refractive_index_at_589_nm_by_polarisation": {"across c": 2.25, "along c": 2.86}, "birefringence_at_long_wavelengths": 0.517, "birefringence_at_589_nm": 0.609, "abbe_number": null, "onset_of_direct_absorption_at_1_per_μm_eV": 1.95, "onset_above_band_gap_eV": 0.14, "onset_of_direct_absorption_at_10_per_μm_eV": 3.24, "direct_absorption_at_589_nm_per_μm": 2.1, "efficiency_of_an_ideal_solar_cell_0.5_μm_thick_by_direct_absorption_percent": 20.5}, "structure": {"cell": {"a": 4.027, "c": 8.561}, "sites": [["Ba", "2g", 0, 0, 0.2906], ["Sr", "1c", 0.5, 0.5, 0], ["B", "1d", 0.5, 0.5, 0.5], ["N", "1a", 0, 0, 0], ["N", "2h", 0.5, 0.5, 0.342]], "relaxed_in": "r²SCAN", "starting_structure": "a calculated one, made by putting other elements into a structure from the Materials Project or the Crystallography Open Database and relaxing it with the learned potential PET-OMat"}, "ground_state": {"method": "r²SCAN", "program": "dft", "energy_above_hull_meV_per_atom": 11, "magnetic_order": "none"}, "notes_on_the_results": {"notes": ["Every transition is moved up by 0.61 eV, which makes the least direct gap 1.87 eV, as in HSE06. The band gap in HSE06 is 1.81 eV, and without phonons nothing is absorbed between the two.", "The transition across r²SCAN's least direct gap, at Γ, is forbidden or nearly so: its Kane energy 2|p|²/m is under 0.01 eV. The first transition at that point whose mean Kane energy is 1 eV or more lies 0.80 eV higher.", "Some polarisation reaches 1 per μm at 1.93 eV, and at 2.67 eV all of them do, a spread of 0.74 eV. By axis, it is first reached at 1.93 eV across c and 2.67 eV along c.", "Up to 9 eV, the mean ε₂, smoothed, has peaks of 5.1 at 3.6 eV, 5.5 at 5.0 eV, 4.7 at 7.0 eV and 5.2 at 8.6 eV.", "Light of 589 nm lies above the direct gap, so the index there is the real part of a complex one, which we haven't tested and which can change fast with the wavelength. The mean index rises by 0.0592 from 656 to 486 nm, for an Abbe number of 24.8, which doesn't count, since the crystal absorbs at or near those wavelengths.", "Sunlight (AM1.5G) offers 19.3 mA/cm² above the band gap of 1.81 eV, of which a film 500 nm thick on a mirror, with no reflection at its front, absorbs 14.8 by direct transitions. With only the radiative loss of a perfect absorber with that gap, a film's efficiency would be 20.5%."]}, "run_times": {"this_property": ["HSE06 single point with band energies (7 atoms, 128 k-points, bands at 1 k-point): 14 s on 16 vCPUs (AMD EPYC).", "r²SCAN single point with independent-particle optics, 2 runs (7 atoms, 128 k-points): 7 s (1 k-point for the optics, 26 empty bands) and 57 s (43 empty bands) on 4 vCPUs (AMD EPYC).", "Together these used 8.0 vCPU-minutes."]}}